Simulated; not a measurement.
{"formula": "PtCu5Au6", "space_group": "Immm", "property": "relaxed structure and formation energy", "method": {"name": "r²SCAN", "program": "dft", "known_error": "On alloys and other crystals with few anions or none in our tests, it missed measured formation enthalpies by 0.05 eV per atom and volumes by 1.5% on average. Its competing phases and elements may have used any of our builds. Put on one zero, their energies agreed within 0.13 meV per atom in nine of ten, but about one magnetic run in fifty ended in another state."}, "notes": ["A learned potential took the relaxation's first steps, and DFT finished it. No distortion of lower symmetry was looked for, except any that an order of spins or orbitals brings, so the crystal may be unstable against one.", "The values with spin–orbit coupling rest on a further run, with no atom moved. All the others leave it out.", "The hull is built from a list of measured and predicted phases of these elements, in the same method. Most of those were relaxed by a learned potential and then loosely by DFT, which in a few left the potential's cell as it was.", "In our tests the cohesive energies of 22 transition metals missed by 0.4 eV per atom on average, and a compound carries its elements' errors in proportion.", "The states at the Fermi level are averaged over about 0.1 eV.", "A label such as Cu1 counts that element's sites, in the structure's order.", "The formation energy is relative to fcc Pt, fcc Cu and fcc Au.", "Our list of phases has no other structure of this formula, so none was compared."], "structure": {"cell": {"a": 4.061, "b": 7.302, "c": 12.037}, "sites": [["Pt", "2a", 0, 0, 0], ["Cu", "2d", 0.5, 0, 0.5], ["Cu", "4i", 0, 0, 0.3269], ["Cu", "4j", 0.5, 0, 0.159], ["Au", "4h", 0, 0.2325, 0.5], ["Au", "8l", 0, 0.2616, 0.1693]], "relaxed_in": "r²SCAN", "before_relaxation": {"source": "a calculated one from the Alexandria database", "space_group": "Immm", "cell": {"a": 4.083, "b": 7.473, "c": 12.123}, "sites": [["Pt", "2a", 0, 0, 0], ["Cu", "2d", 0.5, 0, 0.5], ["Cu", "4i", 0, 0, 0.3272], ["Cu", "4j", 0.5, 0, 0.1598], ["Au", "4h", 0, 0.2339, 0.5], ["Au", "8l", 0, 0.2605, 0.1689]]}}, "values": {"formation_energy_eV_per_atom": -0.051, "energy_above_hull_meV_per_atom": 28, "cohesive_energy_eV_per_atom": 3.86, "band_gap_eV": 0.0, "states_at_fermi_level_per_eV_per_atom": 0.29, "unenhanced_sommerfeld_coefficient_mJ_per_K2_per_mol_of_atoms": 0.67, "density_g_per_cm3": 15.77, "volume_Å3_per_atom": 14.87, "magnetic_order": "none", "formation_energy_with_spin_orbit_eV_per_atom": -0.06, "band_gap_with_spin_orbit_eV": 0.0, "states_at_fermi_level_with_spin_orbit_per_eV_per_atom": 0.3, "dimensions_of_bonding": 3, "is_polar": false, "nearest_neighbours_Å": {"Cu–Au": 2.65, "Pt–Cu": 2.79}, "neighbours": {"Pt": "4 Cu at 2.79 Å and 8 Au (4 at 2.79 and 4 at 2.82 Å) [cuboctahedron]", "Cu1": "8 Au (4 at 2.65 and 4 at 2.68 Å) and 4 Cu at 2.91 Å [cuboctahedron]", "Cu2": "8 Au (4 at 2.67 and 4 at 2.69 Å) and 4 Cu (2 at 2.86 and 2 at 2.91 Å) [cuboctahedron]", "Cu3": "8 Au (2 at 2.70, 2 at 2.73 and 4 at 2.79 Å), 2 Pt at 2.79 Å and 2 Cu at 2.86 Å [cuboctahedron]", "Au1": "6 Cu (2 at 2.65, 2 at 2.69 and 2 at 2.73 Å), 2 Pt at 2.82 Å and 4 Au at 2.88 Å [cuboctahedron]", "Au2": "7 Cu at 2.67 to 2.79 Å, 1 Pt at 2.79 Å and 4 Au (2 at 2.81 and 2 at 2.88 Å) [cuboctahedron]"}, "lowest_mixture_of_other_formulas": [{"formula": "CuAu2", "space_group": "I4/mmm", "share_of_atoms": 0.5, "formation_energy_eV_per_atom": -0.046, "structure_is_from": "Alexandria"}, {"formula": "PtCu3Au2", "space_group": "Cmmm", "share_of_atoms": 0.5, "formation_energy_eV_per_atom": -0.112, "structure_is_from": "Alexandria"}], "energy_above_that_mixture_meV_per_atom": 28}, "notes_on_the_results": {"notes": ["No lower state came from starting with parallel spins."]}, "run_times": {"relaxation_and_ground_state": ["The learned potential PET-MAD, first guess at the structure, which DFT may not use (12 atoms): 8 s on 4 vCPUs (AMD EPYC).", "r²SCAN single point, 4 runs (12 atoms): from 8 s (189 k-points, light settings) to 27 s (189 k-points, spin-polarised, light settings) on 4 vCPUs, summing to 73 s.", "r²SCAN single point (12 atoms, 540 k-points): 12 s on 16 vCPUs (AMD EPYC).", "r²SCAN relaxation, 2 runs (12 atoms): 10 s (189 k-points, 6 steps) and 38 s (540 k-points, 5 steps) on 16 vCPUs.", "r²SCAN single point with band energies (12 atoms, 240 k-points, bands at 192 k-points): 19 s on 16 vCPUs (AMD EPYC).", "r²SCAN single point with density of states (12 atoms, 135 k-points, 1,080-point k-mesh for the density of states): 16 s on 16 vCPUs (AMD EPYC).", "r²SCAN+SOC single point with density of states (12 atoms, 135 k-points, 1,080-point k-mesh for the density of states): 41 s on 16 vCPUs (AMD EPYC).", "Together these used 42 vCPU-minutes."]}}